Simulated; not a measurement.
{"formula": "C20H16N4O16Yb2", "space_group": "P-1", "property": "relaxed structure and formation energy", "method": {"name": "r²SCAN+rVV10", "program": "dft", "known_error": "On molecular and organic crystals with hydrogen in our tests, none with a Hubbard U, it put 14 formation energies 0.1 eV per atom below their measured enthalpies, and made volumes 5% too small, on average. Its competing phases and elements may have used any of our builds. Put on one zero, their energies agreed within 0.13 meV per atom in nine of ten, but about one magnetic run in fifty ended in another state."}, "notes": ["The values with spin–orbit coupling rest on a further run, with no atom moved and the spins started along c. All the others leave it out.", "The hull is built from a list of measured and predicted phases of these elements, in the same method. Most of those were relaxed by a learned potential and then loosely by DFT, which in a few left the potential's cell as it was.", "The formula unit of a net moment is YbC₁₀O₈N₂H₈.", "The formation energy leaves out zero-point energy, which matters with so much hydrogen, and in our tests those of compounds rich in N–H bonds lay 0.06 to 0.19 eV per atom below their measured enthalpies.", "An organic compound can lie far above the hull and still keep, since its bonds change only over high barriers.", "The groups are judged by their atoms' distances, and leave out bonds to metals.", "A label such as N1 counts that element's sites, in the structure's order.", "The formation energy is relative to N₂ molecules, H₂ molecules, fcc Yb, graphite and O₂ molecules.", "Our list of phases has no other structure of this formula, so none was compared.", "r²SCAN binds trivalent Yb too weakly, by about 0.6 eV for each Yb atom beyond its usual error, and divalent YbCl₂ by 0.4, in our tests against measurement. It also puts Yb's filled 4f levels too high, which narrows the gap of a compound of divalent Yb or closes it.", "Beside the open 4f shell of trivalent Ce, Eu or Yb, the gap in r²SCAN+rVV10 usually opens at the 4f levels, and was 4 to 8 times too narrow in our tests on five oxides.", "r²SCAN+rVV10 can choose the wrong magnetic order, or give one to a crystal that really has none."], "caution": "Some of these results are doubtful; see the notes after them.", "values": {"formation_energy_eV_per_atom": -0.857, "energy_above_hull_meV_per_atom": 127, "cohesive_energy_eV_per_atom": 5.35, "band_gap_eV": 0.4, "gap_is_direct": true, "least_direct_gap_eV": 0.4, "density_g_per_cm3": 2.72, "volume_Å3_per_atom": 9.64, "magnetic_order": "antiferromagnetic", "kind_of_order_is_decided_in_this_method": false, "net_moment_μB_per_formula_unit": 0.0, "formation_energy_with_spin_orbit_eV_per_atom": -0.861, "band_gap_with_spin_orbit_eV": 0.46, "covalent_groups_of_non_metals_per_formula_unit": {"C9H4N2O4": 2, "H2O": 4, "C2O4": 1}, "dimensions_of_bonding": 2, "is_polar": false, "nearest_neighbours_Å": {"H–O": 0.99, "N–H": 1.02, "H–C": 1.08, "C–O": 1.24, "N–C": 1.32, "C–C": 1.39, "Yb–O": 2.25}, "neighbours": {"N1": "1 H at 1.02 Å and 2 C at 1.35 and 1.38 Å (C–N–C 107°)", "N2": "2 C at 1.32 and 1.38 Å (105° apart)", "H1, H4 and H6": "1 C at 1.08 to 1.09 Å", "H2": "1 N at 1.02 Å, facing 1 O at 2.12 Å (N–H···O 144°)", "H3": "1 O at 0.99 Å, facing 1 O at 1.81 Å (O–H···O 156°)", "H5 and H7": "1 O at 0.99 to 1.02 Å, facing 1 O at 1.55 to 1.69 Å (O–H···O 161 to 168°)", "H8": "1 O at 1.01 Å, facing 1 N at 1.68 Å (O–H···N 171°)", "Yb": "8 O at 2.25 to 2.45 Å [YbO₈ square antiprism]", "C1 and C6": "1 N at 1.38 Å and 2 C at 1.39 to 1.41 Å", "C2, C8 and C9": "2 O at 1.24 to 1.27 Å (125 to 126° apart) and 1 C at 1.49 to 1.54 Å", "C3 and C5": "3 C at 1.39 to 1.49 Å", "C4": "1 H at 1.08 Å and 2 N at 1.32 and 1.35 Å (N–C–N 113°)", "C7 and C10": "1 H at 1.08 to 1.09 Å and 2 C at 1.39 Å (C–C–C 117 to 118°)", "O1, O2, O3, O4 and O7": "1 C at 1.24 to 1.27 Å and 1 Yb at 2.25 to 2.36 Å", "O5": "1 C at 1.26 Å", "O6": "2 H at 0.99 and 1.01 Å (101° apart) and 1 Yb at 2.33 Å", "O8": "2 H at 0.99 and 1.02 Å (102° apart) and 2 Yb at 2.37 and 2.45 Å (Yb–O–Yb 105°)"}, "shortest_distances_of_other_pairs_Å": {"Yb–Yb": 3.82}, "lowest_mixture_of_other_formulas": [{"formula": "NH4HCO3", "space_group": "Pccn", "share_of_atoms": 0.431, "formation_energy_eV_per_atom": -0.965, "structure_is_from": "the Materials Project"}, {"formula": "C", "share_of_atoms": 0.263}, {"formula": "Yb(CO3)(OH)", "space_group": "P2_12_12_1", "share_of_atoms": 0.241, "formation_energy_eV_per_atom": -2.209, "structure_is_by_analogy": true}, {"formula": "NH4CH2O2N", "space_group": "Ibam", "share_of_atoms": 0.047, "formation_energy_eV_per_atom": -0.731, "structure_is_from": "the Materials Project"}, {"formula": "N2", "space_group": "P4_2/mnm", "share_of_atoms": 0.017, "formation_energy_eV_per_atom": -0.047, "structure_is_from": "the Materials Project"}], "energy_above_that_mixture_meV_per_atom": 127}, "structure": {"cell": {"a": 6.658, "b": 7.334, "c": 11.896, "alpha": 86.88, "beta": 77.1, "gamma": 81.13}, "sites": [["N", "2i", 0.0932, 0.2856, 0.11], ["N", "2i", 0.2478, 0.6349, 0.8765], ["H", "2i", 0.1059, 0.6008, 0.7368], ["H", "2i", 0.2272, 0.2703, 0.1391], ["H", "2i", 0.2651, 0.8063, 0.533], ["H", "2i", 0.3508, 0.1209, 0.8967], ["H", "2i", 0.3487, 0.4977, 0.2764], ["H", "2i", 0.4167, 0.6854, 0.0693], ["H", "2i", 0.4094, 0.7787, 0.4105], ["H", "2i", 0.4849, 0.649, 0.7923], ["Yb", "2i", 0.3231, 0.1663, 0.4222], ["C", "2i", 0.0572, 0.2403, 0.0062], ["C", "2i", 0.0862, 0.5468, 0.515], ["C", "2i", 0.0908, 0.1377, 0.8161], ["C", "2i", 0.0922, 0.6427, 0.824], ["C", "2i", 0.1257, 0.8084, 0.1745], ["C", "2i", 0.1592, 0.7064, 0.9837], ["C", "2i", 0.1843, 0.1608, 0.9068], ["C", "2i", 0.2302, 0.8483, 0.2673], ["C", "2i", 0.2271, 0.0739, 0.7034], ["C", "2i", 0.2514, 0.7289, 0.0751], ["O", "2i", 0.0286, 0.703, 0.5613], ["O", "2i", 0.1767, 0.1463, 0.6131], ["O", "2i", 0.1882, 0.0088, 0.3073], ["O", "2i", 0.2676, 0.4639, 0.4925], ["O", "2i", 0.3615, 0.7214, 0.2964], ["O", "2i", 0.3736, 0.3636, 0.2613], ["O", "2i", 0.387, 0.9577, 0.7052], ["O", "2i", 0.3943, 0.8445, 0.4859]], "relaxed_in": "r²SCAN+rVV10", "before_relaxation": {"source": "a measured one from the Crystallography Open Database", "space_group": "P-1", "cell": {"a": 6.733, "b": 7.45, "c": 12.049, "alpha": 87.68, "beta": 77.44, "gamma": 80.43}, "sites": [["N", "2i", 0.0893, 0.2794, 0.107], ["N", "2i", 0.2492, 0.6417, 0.8786], ["H", "2i", 0.1112, 0.6139, 0.7533], ["H", "2i", 0.2065, 0.2639, 0.1266], ["H", "2i", 0.2767, 0.8106, 0.5412], ["H", "2i", 0.3225, 0.1275, 0.8986], ["H", "2i", 0.3783, 0.4793, 0.2918], ["H", "2i", 0.3907, 0.6959, 0.0722], ["H", "2i", 0.4307, 0.7611, 0.4238], ["H", "2i", 0.4947, 0.685, 0.7835], ["Yb", "2i", 0.3213, 0.1644, 0.4232], ["C", "2i", 0.0542, 0.2382, 0.003], ["C", "2i", 0.0849, 0.5446, 0.5167], ["C", "2i", 0.0902, 0.1403, 0.8135], ["C", "2i", 0.0952, 0.6514, 0.8279], ["C", "2i", 0.1252, 0.8083, 0.1762], ["C", "2i", 0.1594, 0.7111, 0.9868], ["C", "2i", 0.1815, 0.1623, 0.9041], ["C", "2i", 0.2278, 0.8464, 0.2702], ["C", "2i", 0.2288, 0.0771, 0.7014], ["C", "2i", 0.2499, 0.7321, 0.0777], ["O", "2i", 0.0249, 0.7, 0.5638], ["O", "2i", 0.1748, 0.1469, 0.6128], ["O", "2i", 0.1903, 0.006, 0.3082], ["O", "2i", 0.2642, 0.4597, 0.4975], ["O", "2i", 0.3518, 0.7193, 0.3006], ["O", "2i", 0.3758, 0.3595, 0.2662], ["O", "2i", 0.389, 0.9655, 0.703], ["O", "2i", 0.3951, 0.8438, 0.4878]]}}, "measured": ["Measured at an unlisted temperature: a = 6.733 Å, b = 7.450 Å, c = 12.049 Å, α = 87.68°, β = 77.44° and γ = 80.43° (Wang et al., CrystEngComm, 2013; COD 7210146). The relaxed volume is 3.9% smaller. In the measured cell, the relaxed fractional coordinates put every atom but H within 0.09 Å of its measured place, and every H within 0.32 Å. A measured place of H is often rough, above all where it was found with X-rays, which hardly see H and put it too near the atom that it is bonded to."], "notes_on_the_results": {"notes": ["DFT reaches this structure both by itself and after a learned potential has taken the relaxation's first steps. No distortion of lower symmetry was looked for, except any that an order of spins or orbitals brings, so the crystal may be unstable against one.", "The lowest orders that were compared lie within 1 meV per magnetic atom of each other, so in this method the crystal would order only below about 10 K, if at all, unless other pairs of spins couple more strongly.", "Through its 8 O, Yb shares an edge with 1 Yb. That count leaves out N and C.", "The strongest bonds, judged by their lengths, form layers, and the shortest contact between those is N–H at 1.68 Å. Between atoms other than H it is N–O at 2.68 Å.", "The magnetic order is undecided, since the lowest states are too close to rank with confidence.", "The gap depends on the order: in r²SCAN+rVV10 and on the same k-points, another state, with a net moment of 1.0 μB per formula unit, has a gap that is 0.06 eV narrower.", "The band gap is direct, at the zone-boundary point k = (0.5, 0.5, 0.5). The conduction bands are as low at the zone-boundary point k = (0, 0.5, 0), to within 0.01 eV. Here k is in the reciprocal axes of the conventional cell.", "Spin–orbit coupling changes the gap by at most a third, and on average narrows the direct gaps by under a third of the least one, so the bands are taken not to be inverted by it."]}, "run_times": {"relaxation_and_ground_state": ["The learned potential PET-MAD, first guess at the structure, which DFT may not use (58 atoms): 42 s on 4 vCPUs (AMD EPYC).", "r²SCAN+rVV10 single point, 26 runs: from 11 s (58 atoms, 24 k-points, light settings) to 84 s (58 atoms, 96 k-points, spin-polarised) on 16 vCPUs (AMD EPYC), summing to 16 min.", "r²SCAN+rVV10 relaxation, 4 runs (58 atoms, spin-polarised): from 66 s (80 k-points, 2 steps) to 4.1 min (72 k-points, 12 steps) on 16 vCPUs (AMD EPYC), summing to 8.4 min.", "r²SCAN+rVV10 single point with band energies, 4 runs (58 atoms, spin-polarised): from 56 s (24 k-points, bands at 13 k-points) to 4.8 min (80 k-points, bands at 145 k-points) on 16 vCPUs (AMD EPYC), summing to 11 min.", "r²SCAN+rVV10+SOC single point with band energies, 2 runs (58 atoms, 24 k-points): 2.0 min (bands at 13 k-points) and 2.1 min (with a search for the band edges over many further k-points) on 16 vCPUs (AMD EPYC).", "Together these used 11 vCPU-hours."]}}